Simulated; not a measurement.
{"formula": "NaNiUS3", "space_group": "Cmcm", "property": "Bader charges", "method": {"name": "r²SCAN, with Bader's analysis of the density", "program": "our DFT code", "known_error": "In our tests on over 100 crystals, our DFT code's and VASP's mean charges of an element differed by 0.01 e in the median, and by about 0.3 e at most, in perchlorates, where our DFT code's match a calculation with all the electrons."}, "notes": ["A Bader charge is not an oxidation state: in a salt it's usually smaller, and in an alloy it also counts how the atoms share the space.", "Our own script averages the atoms' charges, and gives any maximum of the density on a bond between two like atoms of a non-metal or metalloid to those atoms.", "Electrons between the atoms, as in an electride, count as an atom's unless the density has a maximum there.", "The values leave out spin–orbit coupling.", "The remaining notes are on the crystal's structure and ground state.", "A partly filled 5f shell has several states in r²SCAN, and a calculation can end in one that is up to 0.1 eV per atom above the lowest, with another gap and another ranking of the magnetic orders.", "The ground state's moments on uranium are the spins alone, without the orbital moments that spin–orbit coupling brings. The real moments on uranium, and their order, may be quite different, or they may vanish.", "r²SCAN puts the filled 5f levels of uranium too high and the empty ones too low, which can close a gap, and then makes its magnetic order unreliable.", "Without a U, r²SCAN can turn an insulating sulfide or selenide with moments into a metal, as r²SCAN did GaV₄S₈ in our tests, though most such metals had no gap in HSE06 either.", "r²SCAN can give a metal moments that are too large, or that the real one lacks, and can choose the wrong order."], "caution": "The crystal's structure or ground state is in some doubt; see the notes after the results.", "values": {"mean_charges_e": {"Na": 0.89, "Ni": 0.37, "U": 2.02, "S": -1.09}, "mean_basin_volumes_Å3": {"Na": 9.9, "Ni": 12.7, "U": 18.8, "S": 27.8}}, "structure": {"cell": {"a": 3.852, "b": 12.714, "c": 10.196}, "sites": [["Na", "4c", 0, 0.2505, 0.25], ["Ni", "4c", 0, 0.5247, 0.25], ["U", "4a", 0, 0, 0], ["S", "4c", 0, 0.9289, 0.25], ["S", "8f", 0, 0.3666, 0.5757]], "relaxed_in": "r²SCAN", "starting_structure": "a calculated one from the Open Quantum Materials Database"}, "ground_state": {"method": "r²SCAN", "program": "our DFT code", "energy_above_hull_meV_per_atom": 10, "magnetic_order": "ferrimagnetic", "kind_of_order_is_decided_in_this_method": false}, "notes_on_the_results": {"notes": ["The remaining notes are on the crystal's structure and ground state.", "The magnetic order is undecided, since the lowest states are too close to rank with confidence."]}, "run_times": {"this_property": ["Our DFT code, r²SCAN single point with Bader charges (12 atoms, 480 k-points, spin-polarised): 54 s on 16 vCPUs (AMD EPYC)."]}}